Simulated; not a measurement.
{"material": "amorphous SiO₂/largely crystalline HfO₂ with an oxide layer of 75% Nd and 25% Sm", "family": "dipole layers between amorphous silica and largely crystalline hafnia", "design": {"dopant": "Sm", "codopant": "Nd", "share": 75}, "added_cations_1e14_per_cm2": {"Nd": 5.44, "Sm": 1.81}, "method": "Learned potentials made this structure. NEP89 quenched the two films, and PET-MAD relaxed them, and then, with every mass set to 25 u, melted the middle of the stack at 5000 K, held it at 3200 K for 4.5 ps, cooled it to 1400 K in 9 ps and then to 100 K, and relaxed it. r²SCAN in our DFT code at 500 eV (PAW, Γ point, dipole correction) then relaxed it for up to 12 steps, towards 0.12 eV/Å. Atoms tagged 0 stayed where the potentials put them, and those tagged 2 moved as one body. The undoped stacks' and crystalline oxides' values were calculated beforehand in our DFT code, with the same PAW files. A threshold shift is the vacuum step of a blank, which is the same stack with a layer of HfO₂, less this stack's. The learned potential is poor for open 4f shells, so it melted La in place of Nd, and only the DFT relaxation tells the two apart. There Nd is trivalent, with its 4f electrons held in the core, so their levels are left out of the gap. The learned potential is poor for open 4f shells, so it melted Y in place of Sm, and only the DFT relaxation tells the two apart. There Sm is trivalent, with its 4f electrons held in the core, so their levels are left out of the gap.", "check_against_measurements": "This method missed its check: for six elements, differences between mean shifts were 0.32 V off, where 0.25 was allowed and predicting no change gives 0.44. That supports a large change's direction, and not its size. The other quantities are unchecked. No measured shift was compared for Nd. No measured shift was compared for Sm.", "limits": "There is no silicon channel, gate metal or fixed charge, and the layer was put at the interface by hand. The potentials have no explicit long-range electrostatics. PET-MAD's energies favour large dipoles more than r²SCAN's do, so it probably exaggerates differences between layers. The slab's free faces can set its gap. The melt's height is fixed by an assumed volume for each oxide, which the added thickness mostly repeats.", "note": "This is one small glass. Its step scatters from glass to glass by 0.6 to 1.2 V, depending on the layer, so only the mean of many is a prediction. A state's shares are as our DFT code divides it among the atoms, and another division would give other shares.", "caution": "Some of these results are doubtful; see the notes after them.", "zero_of_the_shifts": "The blank only adds HfO₂ to HfO₂, which should shift nothing, yet its vacuum step lies 0.26 ± 0.05 V from that of the stack with no layer, for an unknown cause. So the zero of these shifts is unsure by about that much, and those from the blank were mostly more negative than the measured ones.", "threshold_shift_of_all_cells_V": {"mean": -0.48, "standard_error": 0.07, "cells": 128, "mean_from_the_stack_with_no_layer": -0.215}, "r2SCAN": {"vacuum_step_hafnia_less_silica_eV": -1.226, "slab_gap_eV": 4.214, "highest_filled_state_shares": {"O": 0.96, "Si": 0.01, "Hf": 0.01, "Nd": 0.02, "Sm": 0.01}, "lowest_empty_state_shares": {"O": 0.48, "Si": 0.01, "Hf": 0.36, "Nd": 0.07, "Sm": 0.08}, "threshold_shift_V": -0.294, "largest_force_left_eV_per_angstrom": 0.547, "dopants": {"Nd": {"effective_coordination_number": 5.52, "oxygen_bond_angstrom": 2.391, "share_of_its_oxygens_on_Si": 0.29, "share_of_its_oxygens_on_Hf": 0.71}, "Sm": {"effective_coordination_number": 5.1, "oxygen_bond_angstrom": 2.331, "share_of_its_oxygens_on_Si": 0.2, "share_of_its_oxygens_on_Hf": 0.8}}, "Si_O_Si_bridges": 44, "oxygens_on_one_Si": 8, "O_O_bonds": 0}, "structure_from_the_learned_potentials": {"cell_angstrom": [10.5, 10.5, 30.0], "elements": "O Si O Si O O O Si O O Si Si O O Si Si O Si O Si O O O O O O Si O O Si Si O Si O O O O O O O O O Si O Si Si Si Si O O O O O O O O Si Si O O O O Si Si O O Si O O O O Si O O Hf O Hf O O O O O O O Hf Hf O Hf O O O O O O O O O O O Hf O Hf O O O Hf Hf O Hf O Hf O O O O Hf O O O O O Hf Hf Hf O Hf O Hf O O O O O Hf Hf O Hf Hf Hf O Hf O Hf O O Nd Nd O Sm Nd O O Nd Nd O O O Nd O O O O Sm O", "tags": "10011010111001110001011000111001110010000001100101111000100010110011111012112111111111122212211122222221211122212221212122211111222121122221112211111111111111111111", "positions_angstrom": [[5.512, 1.264, 12.302], [8.084, 5.656, 6.915], [2.458, 1.23, 8.111], [1.572, 0.813, 12.58], [4.033, 6.266, 10.328], [4.621, 7.228, 5.82], [2.405, 2.872, 10.178], [8.967, 0.831, 7.499], [3.444, 6.64, 13.035], [6.353, 8.558, 11.185], [2.7, 3.396, 11.655], [7.81, 8.662, 7.116], [7.625, 8.585, 8.749], [8.624, 6.573, 11.123], [2.926, 6.295, 11.541], [6.773, 9.397, 9.87], [8.011, 5.58, 8.543], [2.859, 3.557, 6.082], [8.404, 7.239, 6.588], [3.024, 5.821, 14.434], [5.014, 1.647, 7.557], [1.381, 5.888, 14.645], [8.975, 1.821, 11.924], [6.356, 9.006, 6.484], [0.539, 3.223, 8.279], [4.599, 8.04, 8.283], [5.659, 2.65, 11.452], [9.159, 4.148, 10.405], [1.872, 2.456, 12.71], [5.016, 5.669, 6.234], [3.93, 6.607, 8.709], [7.523, 0.225, 10.479], [1.214, 7.395, 9.514], [2.135, 4.886, 11.756], [9.648, 1.973, 6.55], [4.716, 5.544, 7.812], [1.273, 0.548, 10.979], [10.43, 6.488, 9.267], [6.643, 5.344, 6.15], [5.637, 10.237, 9.073], [2.336, 6.854, 8.467], [2.965, 3.714, 7.693], [6.07, 1.26, 8.704], [6.966, 3.487, 11.885], [6.63, 8.788, 12.794], [10.417, 3.417, 6.76], [4.815, 8.59, 6.754], [8.534, 0.264, 11.734], [9.85, 0.458, 8.793], [9.696, 9.761, 11.196], [7.79, 10.002, 12.973], [3.067, 0.189, 12.988], [1.747, 7.296, 11.065], [3.967, 4.629, 5.487], [7.546, 1.38, 8.057], [0.984, 8.976, 9.359], [4.654, 0.422, 13.365], [3.644, 0.997, 6.969], [3.87, 9.921, 6.539], [9.304, 4.615, 6.53], [4.305, 3.445, 11.828], [1.226, 3.705, 5.778], [9.04, 5.73, 9.833], [8.601, 3.44, 11.765], [8.76, 9.914, 6.711], [3.258, 1.998, 5.722], [0.217, 10.234, 10.002], [5.242, 9.393, 13.431], [5.783, 2.321, 9.892], [9.23, 4.196, 13.053], [0.46, 0.418, 13.665], [2.073, 2.758, 8.645], [6.75, 7.829, 18.853], [3.28, 9.216, 22.691], [0.468, 6.532, 16.338], [1.214, 0.173, 20.003], [1.528, 8.102, 22.977], [1.624, 7.869, 20.761], [3.329, 10.257, 18.792], [10.354, 2.878, 18.879], [6.633, 10.442, 18.767], [1.928, 0.526, 16.071], [3.167, 2.588, 18.781], [0.213, 5.749, 18.33], [3.192, 1.232, 20.309], [3.356, 6.33, 20.424], [4.992, 0.141, 20.664], [10.279, 0.189, 24.08], [8.527, 4.286, 24.506], [5.026, 4.286, 24.513], [5.053, 7.842, 20.851], [8.53, 1.48, 24.455], [1.53, 9.54, 24.504], [5.101, 5.269, 20.567], [6.376, 5.274, 18.36], [1.442, 8.42, 17.001], [10.278, 9.216, 22.69], [8.527, 9.538, 24.506], [5.028, 6.729, 24.456], [3.28, 5.436, 24.082], [10.275, 1.439, 22.495], [3.28, 0.185, 24.082], [1.525, 6.73, 24.449], [5.012, 2.593, 20.728], [1.524, 1.482, 24.452], [10.233, 1.59, 20.411], [10.266, 6.609, 20.278], [1.576, 2.598, 20.852], [6.778, 0.187, 24.082], [3.281, 3.966, 22.691], [8.527, 2.851, 22.98], [8.838, 10.042, 17.19], [6.774, 3.967, 22.692], [3.28, 1.439, 22.5], [5.029, 9.537, 24.509], [1.557, 4.002, 18.834], [6.773, 6.69, 22.5], [8.704, 0.178, 20.204], [6.776, 9.218, 22.69], [1.546, 5.335, 20.436], [10.278, 6.688, 22.496], [8.527, 8.102, 22.98], [6.777, 5.435, 24.084], [1.706, 8.954, 19.011], [5.223, 2.958, 17.034], [8.385, 9.171, 18.947], [8.656, 2.488, 16.172], [5.039, 9.195, 19.248], [1.531, 4.288, 24.506], [3.28, 6.689, 22.498], [5.032, 1.48, 24.458], [8.596, 5.441, 20.072], [8.53, 6.727, 24.45], [5.081, 3.718, 18.975], [6.83, 6.428, 20.355], [10.279, 3.964, 22.69], [5.028, 8.099, 22.981], [1.53, 2.85, 22.978], [10.279, 5.436, 24.079], [8.484, 2.57, 20.946], [6.837, 1.31, 20.394], [10.078, 7.905, 15.187], [5.027, 2.849, 22.982], [6.777, 1.441, 22.498], [8.478, 7.858, 20.841], [6.851, 1.212, 16.719], [8.579, 4.241, 17.966], [3.498, 4.312, 14.533], [0.022, 9.951, 15.753], [3.24, 2.578, 16.057], [5.032, 8.837, 17.099], [6.913, 2.577, 18.837], [10.357, 3.343, 14.936], [9.164, 6.636, 13.307], [1.376, 3.918, 16.782], [9.436, 5.318, 15.861], [3.503, 5.124, 18.538], [3.415, 9.286, 15.667], [10.215, 8.254, 18.998], [3.643, 6.786, 15.607], [3.46, 7.677, 18.878], [4.766, 0.918, 14.903], [4.873, 6.626, 17.373], [7.117, 7.509, 13.582]]}, "structure_after_r2SCAN": {"cell_angstrom": [10.5, 10.5, 30.0], "elements": "O Si O Si O O O Si O O Si Si O O Si Si O Si O Si O O O O O O Si O O Si Si O Si O O O O O O O O O Si O Si Si Si Si O O O O O O O O Si Si O O O O Si Si O O Si O O O O Si O O Hf O Hf O O O O O O O Hf Hf O Hf O O O O O O O O O O O Hf O Hf O O O Hf Hf O Hf O Hf O O O O Hf O O O O O Hf Hf Hf O Hf O Hf O O O O O Hf Hf O Hf Hf Hf O Hf O Hf O O Nd Nd O Sm Nd O O Nd Nd O O O Nd O O O O Sm O", "tags": "10011010111001110001011000111001110010000001100101111000100010110011111012112111111111122212211122222221211122212221212122211111222121122221112211111111111111111111", "positions_angstrom": [[5.537, 1.271, 12.198], [8.084, 5.656, 6.915], [2.458, 1.23, 8.111], [1.651, 0.918, 12.422], [4.115, 6.305, 10.301], [4.621, 7.228, 5.82], [2.504, 2.905, 10.148], [8.967, 0.831, 7.499], [3.571, 6.776, 12.93], [6.386, 8.528, 11.183], [2.834, 3.481, 11.584], [7.81, 8.662, 7.116], [7.625, 8.585, 8.749], [8.633, 6.493, 11.148], [3.0, 6.387, 11.478], [6.772, 9.384, 9.869], [8.011, 5.58, 8.543], [2.859, 3.557, 6.082], [8.404, 7.239, 6.588], [3.004, 5.948, 14.237], [5.014, 1.647, 7.557], [1.398, 5.59, 14.148], [8.992, 1.804, 11.816], [6.356, 9.006, 6.484], [0.539, 3.223, 8.279], [4.599, 8.04, 8.283], [5.738, 2.687, 11.412], [9.189, 4.106, 10.312], [2.051, 2.536, 12.672], [5.016, 5.669, 6.234], [3.93, 6.607, 8.709], [7.548, 0.189, 10.464], [1.208, 7.4, 9.504], [2.262, 4.954, 11.688], [9.648, 1.973, 6.55], [4.716, 5.544, 7.812], [1.327, 0.647, 10.839], [10.43, 6.488, 9.267], [6.643, 5.344, 6.15], [5.637, 10.237, 9.073], [2.336, 6.854, 8.467], [2.965, 3.714, 7.693], [6.07, 1.26, 8.704], [7.039, 3.5, 11.878], [6.663, 8.769, 12.791], [10.417, 3.417, 6.76], [4.815, 8.59, 6.754], [8.578, 0.243, 11.697], [9.85, 0.458, 8.793], [9.766, 9.768, 11.186], [7.831, 9.993, 12.954], [3.089, 0.191, 12.859], [1.787, 7.34, 11.032], [3.967, 4.629, 5.487], [7.546, 1.38, 8.057], [0.984, 8.976, 9.359], [4.684, 0.416, 13.244], [3.644, 0.997, 6.969], [3.87, 9.921, 6.539], [9.304, 4.615, 6.53], [4.421, 3.531, 11.814], [1.226, 3.705, 5.778], [9.049, 5.713, 9.829], [8.667, 3.414, 11.687], [8.76, 9.914, 6.711], [3.258, 1.998, 5.722], [0.241, 10.252, 9.97], [5.255, 9.401, 13.365], [5.828, 2.367, 9.853], [9.355, 4.142, 12.947], [0.421, 0.657, 13.389], [2.073, 2.758, 8.645], [6.9, 7.892, 18.394], [3.46, 9.288, 22.214], [0.809, 6.546, 15.953], [1.448, 0.27, 19.621], [1.708, 8.174, 22.5], [1.791, 7.929, 20.339], [3.474, 10.325, 18.164], [10.518, 2.98, 18.43], [6.76, 10.512, 18.338], [1.887, 0.906, 15.672], [3.364, 2.659, 18.297], [0.438, 5.87, 17.927], [3.365, 1.292, 19.812], [3.551, 6.407, 19.954], [5.076, 0.178, 20.151], [10.459, 0.261, 23.602], [8.707, 4.359, 24.028], [5.206, 4.358, 24.036], [5.205, 7.901, 20.364], [8.71, 1.553, 23.977], [1.71, 9.613, 24.026], [5.293, 5.328, 20.135], [6.587, 5.345, 17.923], [1.446, 8.709, 16.675], [10.458, 9.289, 22.213], [8.707, 9.611, 24.028], [5.208, 6.802, 23.979], [3.46, 5.508, 23.604], [10.455, 1.512, 22.018], [3.46, 0.258, 23.605], [1.705, 6.803, 23.971], [5.22, 2.648, 20.261], [1.704, 1.554, 23.975], [10.395, 1.678, 19.946], [10.431, 6.689, 19.839], [1.763, 2.703, 20.357], [6.958, 0.259, 23.605], [3.461, 4.039, 22.214], [8.707, 2.923, 22.502], [8.785, 10.035, 16.717], [6.954, 4.04, 22.215], [3.46, 1.512, 22.022], [5.209, 9.61, 24.032], [1.743, 4.077, 18.47], [6.953, 6.762, 22.023], [8.899, 0.271, 19.686], [6.956, 9.29, 22.212], [1.734, 5.417, 20.025], [10.458, 6.761, 22.018], [8.707, 8.174, 22.502], [6.957, 5.508, 23.606], [1.835, 9.045, 18.643], [5.457, 3.067, 16.628], [8.498, 9.213, 18.508], [8.861, 2.505, 15.852], [5.177, 9.212, 18.731], [1.711, 4.361, 24.028], [3.46, 6.762, 22.021], [5.212, 1.553, 23.981], [8.782, 5.513, 19.616], [8.71, 6.8, 23.972], [5.309, 3.799, 18.546], [7.002, 6.487, 19.878], [10.459, 4.037, 22.213], [5.208, 8.172, 22.503], [1.71, 2.923, 22.501], [10.459, 5.509, 23.601], [8.664, 2.639, 20.476], [7.01, 1.374, 19.93], [10.41, 7.874, 14.741], [5.207, 2.922, 22.505], [6.957, 1.514, 22.021], [8.611, 7.929, 20.383], [7.015, 1.315, 16.35], [8.781, 4.322, 17.537], [3.963, 4.752, 14.687], [0.011, 10.042, 15.361], [3.436, 2.746, 15.791], [5.204, 8.811, 16.618], [7.145, 2.646, 18.389], [10.623, 3.28, 14.685], [9.112, 6.488, 13.368], [1.584, 4.081, 16.411], [9.643, 5.386, 15.556], [3.696, 5.176, 18.124], [3.35, 9.551, 15.629], [10.354, 8.366, 18.622], [2.982, 7.036, 15.496], [3.567, 7.742, 18.393], [4.79, 0.985, 14.755], [5.001, 6.582, 16.702], [7.107, 7.516, 13.644]]}, "notes_on_the_results": {"known_limit": "Where our DFT code holds a lanthanide's 4f shell in the core, it uses pslibrary's PAW files with an added f projector. That projector was set by agreement with VASP, so a repeat in VASP isn't wholly independent. "}, "run_times": ["melt and quench of 2 cells with the learned potential PET-MAD, 64 runs (164 atoms): 2,916 to 4,838 s each on 4 vCPUs (AMD EPYC, Intel Xeon).", "r²SCAN relaxation in our DFT code, 128 runs (164 atoms): 154 to 1,115 s each on 16 vCPUs (AMD EPYC, Intel Xeon).", "HSE06 single point in our DFT code, 4 runs (164 atoms): 474 to 1,267 s each on 16 vCPUs (AMD EPYC, Intel Xeon)."]}